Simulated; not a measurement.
{"formula": "Y2Rh2Zn3", "space_group": "C2/m", "property": "orbital make-up of the electronic states", "method": {"name": "r²SCAN, with Löwdin's projections of the states", "program": "our DFT code", "known_error": "In our tests on 61 crystals, our DFT code and VASP agreed within 0.05 eV on a centre and 1 point on a share nine times in ten, but another choice of orbitals often changes a share by 10 to 60% of itself, and typically moves a centre by 0.1 eV, or by 0.3 for an early metal's d and 0.7 for a metal's p."}, "notes": ["Our DFT code projects the states on free atoms' orbitals, made orthogonal by Löwdin's method, and our own script averages over energy, so counts and shares are approximate.", "A shell's centre is the mean energy of the middle 80% of its filled states, over all its element's atoms, and its marks are the means around their 10% and 90% points. Its count includes its share of the bonds, so a formally empty shell has one too.", "In our tests against measurement (in arXiv:1505.05245 and arXiv:2007.11150), r²SCAN put the d states of Zn and Cd 1.6 to 3.2 eV too high.", "Energies are from the Fermi level, and states are counted down to −12 eV, or −17 for Y 4d and Zn 3d. A shell may have gaps between its marks, so its centre is a mean and needn't be a level. Weight in a distant band can pull a mark far out, and the centre too.", "Densities of states are of both spins, and are converged to about 5%, except beside narrow peaks and in dips. Those at the Fermi level are averaged over about 0.1 eV, so beside a steep edge they take in its tail.", "The rest of the states lies in shells that aren't named, such as most elements' outer s, or in no orbital, as between the atoms. Most metals' empty p shells aren't projected on, so their neighbours' counts and shares take in part of that weight.", "The d shell of Y is wide enough to take in part of the neighbours' states, so its weight in the filled states and at the Fermi level can be too high."], "structure": {"cell": {"a": 9.599, "b": 4.071, "c": 7.028, "beta": 111.5}, "sites": [["Y", "4i", 0.3554, 0, 0.2313], ["Rh", "4i", 0.3635, 0, 0.8032], ["Zn", "2a", 0, 0, 0], ["Zn", "4i", 0.1359, 0, 0.4434]], "relaxed_in": "r²SCAN", "starting_structure": "a calculated one from the Alexandria database"}, "values": {"filled_shells": {"Y 4d": {"electrons_per_atom": 2.3, "centre_eV": -2.38, "lower_mark_eV": -5.5, "upper_mark_eV": -0.3}, "Rh 4d": {"electrons_per_atom": 8.6, "centre_eV": -2.39, "lower_mark_eV": -3.9, "upper_mark_eV": -1.2}, "Zn 3d": {"electrons_per_atom": 10.0, "centre_eV": -7.24, "lower_mark_eV": -7.5, "upper_mark_eV": -6.9}}, "states_at_the_fermi_level_per_eV_per_atom": 0.46, "mean_states_per_eV_per_atom_in_ranges_from_the_fermi_level": {"−1.5 to 0 eV": 0.54, "−0.3 to 0 eV": 0.51, "0 to 0.3 eV": 0.42, "0 to 1.5 eV": 0.53}, "shares_at_the_fermi_level_percent": {"Y 4d": 40, "Rh 4d": 22, "Zn 3d": 1, "the rest": 38}, "states_at_the_fermi_level_per_eV_per_atom_of_its_element": {"Y 4d": 0.64, "Rh 4d": 0.35, "Zn 3d": 0.011}}, "ground_state": {"method": "r²SCAN", "program": "our DFT code", "energy_above_hull_meV_per_atom": 18, "magnetic_order": "none"}, "notes_on_the_results": {"notes": ["Within 1.5 eV of the Fermi level the density of states, per eV and atom and averaged over about 0.1 eV, is highest (0.76) at +1.10 eV. Within 1.5 eV of the Fermi level it is lowest (0.39) at +0.55 eV."]}, "run_times": {"this_property": ["Our DFT code, r²SCAN single point with density of states (7 atoms, 600 k-points, 3,240-point k-mesh for the density of states): 36 s on 16 vCPUs (AMD EPYC)."]}}